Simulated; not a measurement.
{"formula": "Mg2Pd8In", "space_group": "C2/m", "property": "plasma frequency and Fermi velocity", "method": {"name": "r²SCAN", "program": "The DFT code and BoltzTraP2 26.3.1", "known_error": "In our tests on 28 metals, its plasma frequencies missed the measured ones by 13% in the median and were mostly too high, most of all in the magnets Fe and FeSn, at 1.7 and 2.6 times the measured."}, "notes": ["BoltzTraP2 interpolated the bands from 2646 irreducible k-points. The sums over the Fermi surface are at 300 K, without spin–orbit coupling. The plasma frequency is Drude's, unscreened. All electrons are taken to have one mean free path λ, which isn't calculated. Correlations that make electrons heavier are left out."], "values": {"plasma_frequency_eV": 4.37, "rms_fermi_velocity_1e5_m_per_s": 6.26, "resistivity_times_mean_free_path_1e-16_ohm_m2": 17.3, "lowest_plasma_frequency_eV": 3.51, "highest_plasma_frequency_eV": 4.93, "resistivity_times_mean_free_path_along_best_axis_1e-16_ohm_m2": 14.4, "resistivity_times_mean_free_path_along_worst_axis_1e-16_ohm_m2": 25.1}, "structure": {"cell": {"a": 14.132, "b": 4.053, "c": 6.202, "beta": 105.5}, "sites": [["Mg", "4i", 0.2775, 0, 0.3472], ["Pd", "4i", 0.0956, 0, 0.4599], ["Pd", "4i", 0.1799, 0, 0.9133], ["Pd", "4i", 0.3567, 0, 0.8072], ["Pd", "4i", 0.4579, 0, 0.2751], ["In", "2a", 0, 0, 0]], "relaxed_in": "r²SCAN", "starting_structure": "a calculated one from the Alexandria database"}, "ground_state": {"method": "r²SCAN", "program": "dft", "energy_above_hull_meV_per_atom": 18, "magnetic_order": "none"}, "notes_on_the_results": {"notes": ["The plasma frequency is 4.93 eV normal to the ab plane, 4.54 along a and 3.51 along b, with a root mean square of 4.37. On their own k-mesh, these sums have 0.29 states per eV and atom at the Fermi level.", "The resistivity times λ is 14.4 × 10⁻¹⁶ Ω m² at 7° from the normal to the ab plane, 15.6 at 7° from a and 25.1 along b, with a harmonic mean of 17.3."]}, "run_times": {"this_property": ["r²SCAN single point with band energies, 10 runs (11 atoms, 280 k-points): from 14 s (bands at 128 k-points) to 31 s (bands at 882 k-points) on 16 vCPUs (AMD EPYC), summing to 3.7 min.", "BoltzTraP2, band interpolation and Boltzmann transport, 4 runs (11 atoms, 8 bands): from 8 s (128 irreducible k-points) to 51 s (2,646 irreducible k-points) on 4 vCPUs (AMD EPYC), summing to 82 s.", "Together these used 64 vCPU-minutes."]}}